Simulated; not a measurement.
{"formula": "Ti2Se9", "space_group": "P-1", "property": "refractive index and optical absorption", "method": {"name": "r²SCAN+rVV10 by independent particles, moved to HSE06's gap, without excitons, local fields, phonons or spin–orbit coupling", "program": "dft", "known_error": "In our tests on 54 crystals with direct gaps over 1.2 eV, it missed the refractive index measured below the gap by 3% on average, while Abbe numbers were about a quarter too high, and absorption near the edge was often only half the measured."}, "notes": ["Local fields would lower the index and the absorption most for light polarised perpendicular to its chains.", "The onsets share the error of HSE06's gap. In our tests on 150 semiconductors to which it gave 1 to 4 eV, HSE06 missed the measured gap by 0.3 eV on average, and was up to about 1 eV too narrow in ionic ones.", "Coordinates of k are in the reciprocal axes of the conventional cell."], "caution": "Some of these results are doubtful; see the notes after them.", "values": {"refractive_index_at_long_wavelengths": 3.05, "electronic_permittivity": 9.31, "refractive_index_at_589_nm": 3.56, "refractive_index_at_589_nm_by_polarisation": {"at 49° from b": 2.84, "at 42° from b": 3.12, "at 21° from a": 4.52}, "birefringence_at_long_wavelengths": 0.587, "birefringence_at_589_nm": 1.684, "abbe_number": null, "onset_of_direct_absorption_at_1_per_μm_eV": 1.46, "onset_above_band_gap_eV": 0.07, "onset_of_direct_absorption_at_10_per_μm_eV": 1.77, "direct_absorption_at_589_nm_per_μm": 4.3, "efficiency_of_an_ideal_solar_cell_0.5_μm_thick_by_direct_absorption_percent": 30.4}, "structure": {"cell": {"a": 8.189, "b": 8.294, "c": 8.43, "alpha": 97.52, "beta": 95.21, "gamma": 91.06}, "sites": [["Ti", "2i", 0.0893, 0.1491, 0.1152], ["Ti", "2i", 0.4052, 0.3899, 0.3499], ["Se", "2i", 0.052, 0.5897, 0.7731], ["Se", "2i", 0.0812, 0.8414, 0.1611], ["Se", "2i", 0.1125, 0.281, 0.4156], ["Se", "2i", 0.1638, 0.0224, 0.8252], ["Se", "2i", 0.2258, 0.4277, 0.0881], ["Se", "2i", 0.3116, 0.6641, 0.508], ["Se", "2i", 0.4079, 0.0942, 0.1949], ["Se", "2i", 0.468, 0.3154, 0.6459], ["Se", "2i", 0.4758, 0.6923, 0.9214]], "relaxed_in": "r²SCAN+rVV10", "starting_structure": "a guess, made by putting other elements into another crystal's structure, and relaxing or resizing it with learned potentials"}, "ground_state": {"method": "r²SCAN+rVV10", "program": "dft", "energy_above_hull_meV_per_atom": 26, "magnetic_order": "none"}, "notes_on_the_results": {"notes": ["Every transition is moved up by 0.64 eV, which makes the least direct gap 1.45 eV, as in HSE06. The band gap in HSE06 is 1.40 eV, and without phonons nothing is absorbed between the two.", "The transition across r²SCAN+rVV10's least direct gap, at a point near k = (0.31, 0, −0.31), is weak: its Kane energy 2|p|²/m is 0.18 eV, as a mean over polarisations. The first transition at that point whose mean Kane energy is 1 eV or more lies 1.20 eV higher.", "Some polarisation reaches 1 per μm at 1.45 eV, and at 1.78 eV all of them do, a spread of 0.33 eV. The first polarisation lies at 39° from a and the last at 43° from a, 76° apart.", "Up to 8 eV, the mean ε₂, smoothed, has peaks of 2.7 at 1.8 eV, 8.2 at 2.6 eV and 11 at 3.8 eV.", "Light of 589 nm lies above the direct gap, so the index there is the real part of a complex one, which we haven't tested and which can change fast with the wavelength. The mean index rises by 0.4044 from 656 to 486 nm, for an Abbe number of 6.4, which doesn't count, since the crystal absorbs at or near those wavelengths.", "Sunlight (AM1.5G) offers 32.9 mA/cm² above the band gap of 1.40 eV, of which a film 500 nm thick on a mirror, with no reflection at its front, absorbs 30.0 by direct transitions. With only the radiative loss of a perfect absorber with that gap, a film's efficiency would be 30.4%.", "The remaining notes are on the crystal's structure and ground state.", "At its size, the gap in r²SCAN+rVV10 is typically 20 to 40% too narrow, by our tests, and can be under half the real one."]}, "run_times": {"this_property": ["HSE06 single point with band energies (22 atoms, 24 k-points, bands at 7 k-points): 64 s on 32 vCPUs (AMD EPYC).", "r²SCAN+rVV10 single point with independent-particle optics, 2 runs (22 atoms, 60 k-points): 46 s (1 k-point for the optics, 53 empty bands) and 26 min (122 empty bands) on 16 vCPUs (AMD EPYC).", "Together these used 7.8 vCPU-hours."]}}